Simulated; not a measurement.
{"formula": "Cu2CdTe3O8Cl2", "space_group": "P2/c", "property": "Bader charges", "method": {"name": "r²SCAN+U+rVV10 (U = 3 eV on Cu), with Bader's analysis of the density", "program": "our DFT code", "known_error": "In our tests on over 100 crystals, our DFT code's and VASP's mean charges of an element differed by 0.01 e in the median, and by about 0.3 e at most, in perchlorates, where our DFT code's match a calculation with all the electrons."}, "notes": ["Sites are numbered by element in the order of the structure's list, and are given only where an element's atoms differ by 0.05 e or more.", "A Bader charge is not an oxidation state: in a salt it's usually smaller, and in an alloy it also counts how the atoms share the space.", "Our own script averages the atoms' charges, and gives any maximum of the density on a bond between two like atoms of a non-metal or metalloid to those atoms.", "The values leave out spin–orbit coupling.", "The remaining notes are on the crystal's structure and ground state.", "In our tests on ten oxides and oxychlorides of divalent Cu, the gap in r²SCAN with a U missed measured ones by 0.4 eV on average, and was from 1.0 too narrow to 0.4 too wide.", "r²SCAN+U+rVV10 can choose the wrong magnetic order, or give one to a crystal that really has none."], "values": {"mean_charges_e": {"Cu": 1.25, "Cd": 1.34, "Te": 2.37, "Cl": -0.67, "O": -1.2}, "charges_of_unlike_sites_e": {"O1": -1.23, "O2": -1.17, "O3": -1.21, "O4": -1.19}, "mean_basin_volumes_Å3": {"Cu": 10.9, "Cd": 15.8, "Te": 18.7, "Cl": 28.8, "O": 13.8}}, "structure": {"cell": {"a": 8.505, "b": 7.897, "c": 7.924, "beta": 100.05}, "sites": [["Cu", "4g", 0.3565, 0.0979, 0.4139], ["Cd", "2e", 0, 0.8338, 0.25], ["Te", "2e", 0, 0.2523, 0.25], ["Te", "4g", 0.3379, 0.3314, 0.0678], ["Cl", "4g", 0.259, 0.2954, 0.6843], ["O", "4g", 0.1178, 0.262, 0.0294], ["O", "4g", 0.1303, 0.0773, 0.3567], ["O", "4g", 0.352, 0.3211, 0.3094], ["O", "4g", 0.4114, 0.1059, 0.0511]], "relaxed_in": "r²SCAN+U+rVV10 (U = 3 eV on Cu)", "starting_structure": "a calculated one from the Materials Cloud three-dimensional crystals database, as copied in the data set Massive Atomic Diversity"}, "ground_state": {"method": "r²SCAN+U+rVV10", "program": "our DFT code", "energy_above_hull_meV_per_atom": 5, "magnetic_order": "antiferromagnetic"}, "run_times": {"this_property": ["Our DFT code, r²SCAN+U+rVV10 single point with Bader charges (32 atoms, 80 k-points, spin-polarised): 2.2 min on 16 vCPUs (AMD EPYC)."]}}